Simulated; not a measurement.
{"material": "amorphous Si₆₈Li₂₁Y₁₁ oxide", "family": "silicate glasses and oxynitrides", "design": {"base": "Si", "second": "Y", "second_percent": 11, "third": "Li", "third_percent": 21, "fourth": null, "fourth_percent": 0, "nitrogen": 0}, "nominal_atomic_percent": {"Li": 7.98, "O": 61.98, "Si": 25.86, "Y": 4.18}, "method": "The learned potential PET-MAD-S 1.6 cooled 6 melts of about 99 atoms (starting temperature 4300 to 4500 K) at 120 K/ps, with its pressure corrected to DFT's, to 45% of their starting temperature, and then to 300 K in a few ps. r²SCAN+rVV10 then relaxed each glass's atoms and volume at 0 K. Springs kept the hot anions from pairing. So fast a quench leaves more disorder than a real glass has, and the composition may really crystallise or unmix. VASP then calculated the cells in r²SCAN+rVV10 at one k-point, without spin. A learned potential proposes how the ions follow a strain or a field, and directions in which it slides are pinned. That can leave one cell's modulus a fifth too high. The moduli are Voigt's averages, an upper bound. Neighbours are counted within 1.32 times the cation's usual distance to its three nearest anions, and their means are over the cations. The mean bond length averages each kind of bond's median. The formation energy is from the elements' crystals and molecules, with no correction. The electrons' responses are plain r²SCAN's. The spectrum is of independent electrons on a finer mesh, with the empty bands raised by HSE06's shift. Tauc's line is fitted where α is 30,000 to 200,000 per cm, and no gap is given where it ends well below the cells' lowest transitions. The index is at 633 nm, from ε∞ in a finite field, with that spectrum's dispersion.", "check_against_measurements": {"summary": "Against measurements on dense films and bulk glasses of oxides and oxynitrides, this method's mean error, and its root-mean-square error in a change, were: density 1% low and 5% (45 cases); Young's modulus 18% low and 21% (29 cases); index 1% high and 3% (34 cases); dielectric constant κ 3% low and 37% (76 cases); Tauc gap 13% low and 23% (31 cases, and 1 with no value). Over amorphous materials of all sorts, they were 1% high and 2% for 50 bond lengths, and 1% high and 13% for 53 coordination numbers. No formation energy or thermal conductivity was compared.", "properties": {"density": {"bar": "met", "least_change_taken_as_resolved": "12%"}, "Young's modulus": {"bar": "missed, with an error in a change of 21% (23% among films), against a bar of 11% and 64% for predicting no change", "least_change_taken_as_resolved": "26%"}, "refractive index": {"bar": "missed, with an error in a change of 4.1% among films, against a bar of 3.5% and 19% for predicting no change", "least_change_taken_as_resolved": "7%"}, "dielectric constant κ": {"bar": "missed, with an error in a change of 37% (45% among films), against a bar of 15% and 90% for predicting no change", "least_change_taken_as_resolved": "57%"}, "Tauc gap": {"bar": "missed, with an error in a change of 23%, against a bar of 9% and 39% for predicting no change", "least_change_taken_as_resolved": "26%"}, "mean bond length": {"bar": "missed, with an error in a change of 2.7% among films, against a bar of 2% and 22% for predicting no change", "least_change_taken_as_resolved": "4%"}, "mean coordination number": {"bar": "missed, with an error in a change of 13% (15% among films), against a bar of 10% and 69% for predicting no change", "least_change_taken_as_resolved": "17%"}}}, "density_g_per_cm3": {"mean": 2.709, "standard_error": 0.035, "cells": 6}, "youngs_modulus_gpa": {"mean": 70.841, "standard_error": 4.663, "cells": 6}, "refractive_index": {"mean": 1.566, "standard_error": 0.007, "cells": 4}, "static_dielectric_constant": {"mean": 6.152, "standard_error": 0.182, "cells": 4}, "tauc_gap_ev": {"mean": 6.783, "standard_error": 0.131, "cells": 4}, "mean_coordination": {"mean": 4.15, "standard_error": 0.041, "cells": 6}, "mean_bond_length_angstrom": {"mean": 1.791, "standard_error": 0.007, "cells": 6}, "formation_energy_ev_per_atom": {"mean": -2.997, "standard_error": 0.007, "cells": 6}, "neighbours": {"Li": {"O": {"number": 3.702, "median_distance_angstrom": 1.991}}, "O": {"Li": {"number": 0.472, "median_distance_angstrom": 1.991}, "Si": {"number": 1.675, "median_distance_angstrom": 1.626}, "Y": {"number": 0.396, "median_distance_angstrom": 2.253}}, "Si": {"O": {"number": 4.013, "median_distance_angstrom": 1.626}}, "Y": {"O": {"number": 5.84, "median_distance_angstrom": 2.253}}}, "spectrum": {"note": "Near and below the gap it includes the defect states that so fast a quench leaves.", "photon_energy_ev": [5.8, 6.3, 6.8, 7.3, 7.8, 8.3, 8.8, 9.3, 9.8], "epsilon_2": [0.0, 0.01, 0.05, 0.118, 0.268, 0.584, 0.965, 1.293, 1.481]}, "notes_on_the_results": {"remarks": ["HSE06's highest filled and lowest empty levels at Γ, which may be a defect's, lie 5.75, 6.00, 5.97, 6.27 eV apart in the cells. It puts the six levels on each side of the gap 1.18 eV further apart, on average, than r²SCAN does.", "Tauc's line is fitted to the cells' mean r²SCAN spectrum of independent electrons, raised by that much, where α is 30,000 to 200,000 cm⁻¹. α first reaches 10,000 cm⁻¹ at 6.85 eV and 100,000 cm⁻¹ at 8.15 eV.", "The cells' own indices are 1.563, 1.582, 1.547, 1.570, and those cells' mean density is 2.695 g/cm³."]}, "run_times": ["melt and quench on the learned potential PET-MAD-S 1.6, 6 runs (97 to 100 atoms): 6,962 to 7,496 s each on 4 vCPUs (AMD EPYC).", "r²SCAN+rVV10 relaxation in VASP, 6 runs (97 to 100 atoms): 300 to 1,034 s each on 16 vCPUs (AMD EPYC, Intel Xeon).", "r²SCAN response to a field in VASP, 4 runs (100 atoms): 762 to 1,890 s each on 16 vCPUs (AMD EPYC, Intel Xeon).", "r²SCAN+rVV10 force constants in VASP, 4 runs (100 atoms): 410 to 796 s each on 16 vCPUs (Intel Xeon).", "r²SCAN+rVV10 elastic constants in VASP, 6 runs (97 to 100 atoms): 619 to 1,078 s each on 16 vCPUs (Intel Xeon).", "HSE06 levels in VASP, 4 runs (100 atoms): 94 to 136 s each on 16 vCPUs (AMD EPYC, Intel Xeon).", "r²SCAN optical spectrum in VASP, 4 runs (100 atoms): 370 to 828 s each on 16 vCPUs (AMD EPYC, Intel Xeon)."]}